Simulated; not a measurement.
{"formula": "Co3VSe2S2", "space_group": "Cmm2", "property": "orbital make-up of the electronic states", "method": {"name": "r²SCAN, with Löwdin's projections of the states", "program": "our DFT code", "known_error": "In our tests on 61 crystals, our DFT code and VASP agreed within 0.05 eV on a centre and 1 point on a share nine times in ten, but another choice of orbitals often changes a share by 10 to 60% of itself, and typically moves a centre by 0.1 eV, or by 0.3 for an early metal's d and 0.7 for a metal's p."}, "notes": ["Our DFT code projects the states on free atoms' orbitals, made orthogonal by Löwdin's method, and our own script averages over energy, so counts and shares are approximate.", "A shell's centre is the mean energy of the middle 80% of its filled states, over all its element's atoms, and its marks are the means around their 10% and 90% points. Its count includes its share of the bonds, so a formally empty shell has one too.", "Energies are from the valence-band top, and states are counted down to −12 eV, or −17 for V 3d, Se 4p and S 3p. A shell may have gaps between its marks, so its centre is a mean and needn't be a level. Weight in a distant band can pull a mark far out, and the centre too.", "The shares of the highest filled and the lowest empty state are means over any states that are degenerate with them. Those within 0.3 eV can differ, since a flatter band nearby can outweigh that state.", "The rest of the states lies in shells that aren't named, such as most elements' outer s, or in no orbital, as between the atoms. Most metals' empty p shells aren't projected on, so their neighbours' counts and shares take in part of that weight.", "These states are calculated without spin–orbit coupling, which would split Se 4p.", "The remaining notes are on the crystal's structure and ground state.", "r²SCAN's large moments can open a gap in a chalcogenide or pnictide of Fe, Co or Ni that is really a metal, as FeSe is, though a real gap may also be over twice as wide.", "r²SCAN can choose the wrong magnetic order, or give one to a crystal that really has none.", "r²SCAN puts the magnetic metals Cr, Fe and Co too low in energy beside many of their compounds, so this crystal's energy above the hull may be too high."], "caution": "The crystal's structure or ground state is in some doubt; see the notes after the results.", "structure": {"cell": {"a": 7.486, "b": 7.789, "c": 5.37}, "sites": [["Co", "2a", 0, 0, 0], ["Co", "4c", 0.25, 0.25, 0.4548], ["V", "2a", 0, 0, 0.5015], ["Se", "4e", 0, 0.253, 0.7416], ["S", "4d", 0.24, 0, 0.2521]], "relaxed_in": "r²SCAN", "starting_structure": "a calculated one from the Open Quantum Materials Database"}, "values": {"filled_shells": {"Co 3d": {"electrons_per_atom": 7.7, "centre_eV": -2.09, "lower_mark_eV": -4.5, "upper_mark_eV": -0.5}, "V 3d": {"electrons_per_atom": 4.0, "centre_eV": -2.44, "lower_mark_eV": -6.2, "upper_mark_eV": -0.4}, "Se 4p": {"electrons_per_atom": 4.6, "centre_eV": -3.54, "lower_mark_eV": -5.3, "upper_mark_eV": -1.2}, "S 3p": {"electrons_per_atom": 4.6, "centre_eV": -4.44, "lower_mark_eV": -5.8, "upper_mark_eV": -1.8}}, "shares_within_0.3_eV_of_the_valence_band_top_percent": {"Co 3d": 61, "V 3d": 16, "Se 4p": 10, "S 3p": 7, "the rest": 6}, "shares_within_0.3_eV_of_the_conduction_band_bottom_percent": {"Co 3d": 56, "V 3d": 23, "Se 4p": 7, "S 3p": 7, "the rest": 6}, "shares_of_the_highest_filled_state_percent": {"Co 3d": 59, "V 3d": 14, "Se 4p": 12, "S 3p": 10, "the rest": 5}, "shares_of_the_lowest_empty_state_percent": {"Co 3d": 54, "V 3d": 25, "Se 4p": 8, "S 3p": 6, "the rest": 7}}, "ground_state": {"method": "r²SCAN", "program": "our DFT code", "energy_above_hull_meV_per_atom": 33, "magnetic_order": "antiferromagnetic"}, "notes_on_the_results": {"notes": ["The remaining notes are on the crystal's structure and ground state.", "In its magnetic order, a distortion strains the crystal by up to 0.9% and shifts atoms by up to 0.07 Å, which is averaged out in the structure that is given."]}, "run_times": {"this_property": ["Our DFT code, r²SCAN single point with density of states (16 atoms, 96 k-points, 616-point k-mesh for the density of states, spin-polarised): 2.9 min on 16 vCPUs (AMD EPYC)."]}}